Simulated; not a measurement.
{"step": "Mo(NH3)F2* → Mo(NH3)F* + F*", "face": "β-Mo₂N(001)", "about": "Part of a network of reactions for the thermal atomic layer deposition of Mo2N on itself. The slab was cut from the crystal at rev-vdW-DF2's lattice (a = 4.244, c = 7.987 Å), and is 10.3 Å thick, with its lowest 67% of atoms held and Mo and N outermost. In rev-vdW-DF2 it had the lowest surface energy of 12 endings with the film's own formula, of 8 low-index faces that aren't polar, each in its smallest cell. In rev-vdW-DF2's tests of this slab with Cl, CO and an adatom, a finer k-mesh than the energies' moved an energy of adsorption by up to 0.03 eV (1.3%), a wider cell (where the site was the same) by 0.01 eV (0.4%), and more held layers by 0.01 eV (0.6%), where the percentages are of those energies' mean size. In rev-vdW-DF2 3.5% of the bulk crystal's phonon modes are imaginary, down to 125i cm⁻¹, so it may distort, though this slab didn't. By that functional's static energies this ending would take up more N wherever the film is stable, so a lone fragment here binds to a face that would probably be partly covered. Vibrations are taken on a rigid slab, so by the reduced mass the stretch of a bond to one of its N, other than H's, can be a quarter or more too low. The film is taken to be this form of the crystal, though it may grow in another, or be amorphous.", "method": "Plane-wave PAW DFT in our DFT code. rev-vdW-DF2 made the structures and vibrations, from starts that learned potentials proposed, and r²SCAN+rVV10, optB88-vdW and RPBE are single points on those structures. optB88-vdW is close kin to rev-vdW-DF2, so their agreement shows little, and RPBE has no dispersion, so it binds large fragments too weakly. A star marks what is adsorbed. Each fragment is alone in its cell on a clean face, where a film that grows is crowded and rough. Energies are electronic, with no zero-point energy unless they say so. The slab is Mo72N36, with its lowest 72 atoms held, in a cell of 1.08 nm² by 27.5 Å, with a dipole correction. Its k-mesh is 2×2 shifted for structures and 3×3 shifted for energies, which are extrapolated from a Gaussian smearing of 0.2 eV. Each energy had a search for lower electronic states. rev-vdW-DF2's also tested for a magnet, and the other methods have spin only where it found one. Wavenumbers are with the slab held still, so by the reduced mass the stretch of a bond to one of its atoms is too low, by up to about half where that atom is much the lighter. Reactants and products are each at their lowest found, and apart, from runs that aren't among those timed here. Atoms count as bonded within 1.22 times the sum of their covalent radii plus 0.1 Å, and hollows of different stacking aren't told apart.", "search": "The learned potential PET-MAD began 18 scans and 40 guesses with the bonds half made, and refined the lowest, which it also tried at 24 other places. Another learned potential climbed from 32 copies of the lowest tops. DFT tried 4 of the lowest paths, and a lower one may exist. Moves between sites and conformers are taken to be faster than the step. One calculator jumped between all these structures, which is the likely cause of any warning on its trajectory's energy.", "known_errors": ["Against 15 barriers of small molecules on Ru, Rh, Ir and NiAl, derived from measurements (three are those of functionals that match molecular beams, one of them RPBE), the mean absolute error was 0.41 eV (46% of the mean size) in rev-vdW-DF2, 0.50 (55%) in r²SCAN+rVV10, 0.35 (39%) in optB88-vdW and 0.16 (18%) in RPBE. On average rev-vdW-DF2 put the 7 from the gas 0.56 eV (77%) too low, the 5 splittings on the surface 0.29 eV (31%) too low and the 3 recombinations 0.28 eV (22%) too high. In rev-vdW-DF2, 29 differences between them of over 0.2 eV (0.87 on average) were 58% off, and 86% had the right sign. So rev-vdW-DF2 missed our pass mark (0.2 eV and 25%, with differences under 50% off and 85% right in sign). RPBE met it. Trends between faces are barely tested. No measured case had a halogen, a precursor or a large ligand, or was on Mo or a silicide.", "In all 26 whole reactions that were checked against tabulated enthalpies (of metal halides, carbonyls and RuO₄), all four methods put the way from the gaseous precursor to the film too far uphill, by a mean 1.6 to 1.9 eV a molecule (47% to 57% of the mean size). Their spread doesn't show this error, and how it's shared among the steps is unknown.", "A random 162 steps were searched again on PET-MAD alone, about three times as hard and from another seed. In rev-vdW-DF2 its top was over 0.1 eV lower (about 14% of a typical barrier) in 24, and that much higher in 11. Only 10 of the lower ones were converged saddles that lead to the products, and those were at most 0.5 eV lower.", "As a test of the program alone, VASP made r²SCAN+rVV10 single points on the same structures for 1099 steps of smaller fragments without spin. Its barriers differed from our DFT code's by a mean 0.004 eV (0.6% of their mean size), and by at most 0.03."], "outcome": "The top is a saddle that was converged on DFT's forces, with a negative curvature along its mode. DFT relaxations from its two sides gave the structures before and after it. Those could stop at 0.05 eV/Å, so either may be a shelf and no true minimum.", "top_above_the_reactants_eV": {"rev-vdW-DF2": 0.8, "r²SCAN+rVV10": 0.84, "optB88-vdW": 0.83, "RPBE": 0.85, "range": "0.05 eV, 6% of their mean size (0.04 eV without RPBE)"}, "reaction_energy_eV": {"rev-vdW-DF2": 0.62, "r²SCAN+rVV10": 0.65, "optB88-vdW": 0.66, "RPBE": 0.57, "range": "0.09 eV, 14% of their mean size (0.04 eV without RPBE)", "signs": "agree"}, "rates": {"about": "By transition-state theory, at kT/h over the highest in free energy of the top and the two sides, with no tunnelling, diffusion or count of equivalent paths. Where two fragments meet, a constant is per site, and is to be multiplied by both coverages. The adsorbate's atoms vibrate harmonically on a rigid slab, with imaginary modes and those under 50 cm⁻¹ raised to that, which understates the entropy of what is loosely bound.", "°C": [200, 300, 400], "forward": {"rev-vdW-DF2_zero_point_change_to_the_top_eV": -0.02, "rev-vdW-DF2_prefactor_over_the_top_at_300_°C_per_s": "3.9e+12", "log10_rate_constant_per_s": {"rev-vdW-DF2": [4.3, 5.7, 6.8], "r²SCAN+rVV10": [3.9, 5.4, 6.5], "optB88-vdW": [3.9, 5.5, 6.5], "RPBE": [3.7, 5.3, 6.4], "range": [0.6, 0.4, 0.4], "range_without_RPBE": [0.4, 0.3, 0.3]}}, "backward": {"rev-vdW-DF2_zero_point_change_to_the_top_eV": 0.0, "rev-vdW-DF2_prefactor_over_the_top_at_300_°C_per_s": "6.3e+11", "log10_rate_constant_per_s": {"rev-vdW-DF2": [9.8, 10.1, 10.4], "r²SCAN+rVV10": [9.7, 10.1, 10.3], "optB88-vdW": [10.0, 10.3, 10.5], "RPBE": [8.8, 9.3, 9.7], "range": [1.2, 1.0, 0.8], "range_without_RPBE": [0.3, 0.2, 0.2]}}}, "in_rev-vdW-DF2": {"apart": {"Mo(NH3)F2*": "Mo to 4 Mo; F to 1 Mo (×2)", "Mo(NH3)F*": "Mo to 5 Mo; F to 1 Mo", "F*": "F to 1 Mo"}, "along_the_path": {"before": {"eV_against_the_top_on_the_structures_mesh": -0.81, "parting_Mo1–F2_Å": 2.05, "bonded": "Mo to 4 Mo; F to 1 Mo (×2)"}, "top": {"eV_against_the_top_on_the_structures_mesh": 0.0, "parting_Mo1–F2_Å": 2.88, "bonded": "Mo to 5 Mo; F to 1 Mo (×2)"}, "after": {"eV_against_the_top_on_the_structures_mesh": -0.03, "parting_Mo1–F2_Å": 3.18, "bonded": "Mo to 5 Mo; F to 1 Mo (×2)"}}, "at_the_top": {"bonds_to_the_slab_Å": {"Mo1–Mo(s)": [2.31, 2.54, 2.62, 2.78, 3.15], "F2–Mo(s)": [2.03], "F3–Mo(s)": [2.12]}, "own_bonds_Å": {"Mo1–F3": 2.14, "Mo1–N4": 2.24, "N4–H5": 1.03, "N4–H6": 1.02, "N4–H7": 1.02}, "bader_charge_e": -0.7, "bader_charges_e": {"Mo1": 0.61, "F2": -0.74, "F3": -0.71, "N4": -1.08, "H5": 0.44, "H6": 0.38, "H7": 0.38}, "work_function_eV": {"clean": 4.15, "with_it": 3.52}, "d_band_centre_of_the_bonded_atoms_when_clean_eV": -0.33, "largest_move_of_a_slab_atom_Å": 0.2, "wavenumbers_cm-1": "80i 71 123 132 135 162 171 178 194 256 372 404 419 559 642 1144 1580 1602 3268 3413 3463", "structure_Å": "Mo1 0.00 0.00 1.13; F2 1.78 -2.17 1.79; F3 -1.59 1.21 1.90; N4 0.66 -0.07 3.26; H5 1.25 -0.92 3.26; H6 -0.10 -0.17 3.94; H7 1.24 0.73 3.54; Mo(s) -0.20 -0.21 -2.01; Mo(s) -1.69 -1.72 -0.27; Mo(s) 1.34 1.30 -0.25; Mo(s) -1.75 1.25 -0.21; Mo(s) 1.32 -1.86 -0.17"}}, "run_times": ["a search for a fragment's poses with the learned potential PET-MAD (115 atoms): 859 s on 16 vCPUs (AMD EPYC).", "a search for a step's saddles with the learned potential PET-MAD (115 atoms): 1,808 s on 16 vCPUs (Intel Xeon).", "rev-vdW-DF2 search for a saddle and its ends in our DFT code, with the learned potential PET-MAD choosing the steps, 2 runs (115 atoms): 643 to 1,900 s each on 16 vCPUs (AMD EPYC, Intel Xeon).", "rev-vdW-DF2 relaxation of a slab in our DFT code (108 atoms): 56 s on 16 vCPUs (AMD EPYC).", "rev-vdW-DF2 single point on a slab in our DFT code, with a search for lower electronic states, 3 runs (108 to 115 atoms): 31 to 1,487 s each on 16 vCPUs (AMD EPYC, Intel Xeon).", "r²SCAN+rVV10 single point on a slab in our DFT code, with a search for lower electronic states, 2 runs (108 to 115 atoms): 189 to 227 s each on 16 vCPUs (AMD EPYC).", "optB88-vdW single point on a slab in our DFT code, with a search for lower electronic states, 2 runs (108 to 115 atoms): 95 to 123 s each on 16 vCPUs (Intel Xeon).", "RPBE single point on a slab in our DFT code, with a search for lower electronic states, 2 runs (108 to 115 atoms): 122 to 141 s each on 16 vCPUs (Intel Xeon).", "searches for saddles and their ends with a learned potential, and not DFT (115 atoms): 29 s on one shared H100.", "rev-vdW-DF2 force constants of an adsorbate by finite differences in our DFT code, 2 runs (115 atoms): 408 to 551 s each on 16 vCPUs (AMD EPYC)."]}